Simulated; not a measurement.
{"formula": "TbCu2Ge2", "space_group": "I4/mmm", "property": "relaxed structure and formation energy", "method": {"name": "r²SCAN", "program": "our DFT code", "known_error": "On compounds of trivalent lanthanides with 4f in the core in our tests, it missed measured volumes by 1.5% and five formation enthalpies by 0.1 eV per atom on average. Its competing phases and elements may have used one too. Put on one zero, their energies agreed within 0.13 meV per atom in nine of ten, but about one magnetic run in fifty ended in another state."}, "notes": ["A learned potential took the relaxation's first steps, and DFT finished it. No distortion of lower symmetry was looked for, except any that an order of spins or orbitals brings, so the crystal may be unstable against one.", "The hull is built from a list of measured and predicted phases of these elements, in the same method. Most of those were relaxed by a learned potential and then loosely by DFT, which in a few left the potential's cell as it was.", "The states at the Fermi level are averaged over about 0.1 eV.", "The formation energy is relative to hcp Tb (taken without spin, though weak 5d moments would lower it by about 20 meV per atom), fcc Cu and diamond Ge.", "Our list of phases has no other structure of this formula, so none was compared.", "Tb is calculated as trivalent, with its 4f electrons held in the core, so their moment and levels are left out. Its PAW file is pslibrary's, regenerated with an added f projector that was set by agreement with VASP.", "Holding 4f in the core leaves false steps in formation energy from one lanthanide to the next. The energy above the hull mostly cancels these steps. A frozen 4f shell overstates the lanthanides' contraction. In our r²SCAN tests against measured cells, insulators' volumes were typically 2% too large with Pr or Nd and 1 to 2% too small with Dy to Tm, against 0.5% too large with Y, La or Lu."], "values": {"formation_energy_eV_per_atom": -0.567, "energy_above_hull_meV_per_atom": 0, "band_gap_eV": 0.0, "states_at_fermi_level_per_eV_per_atom": 0.23, "unenhanced_sommerfeld_coefficient_mJ_per_K2_per_mol_of_atoms": 0.53, "density_g_per_cm3": 8.59, "volume_Å3_per_atom": 16.68, "magnetic_order_without_4f_moments": "none", "dimensions_of_bonding": 3, "is_polar": false, "nearest_neighbours_Å": {"Cu–Ge": 2.42, "Tb–Ge": 3.11}, "neighbours": {"Tb": "8 Ge at 3.11 Å and 8 Cu at 3.26 Å", "Cu": "4 Ge at 2.42 Å, 4 Cu at 2.86 Å and 4 Tb at 3.26 Å", "Ge": "4 Cu at 2.42 Å, 1 Ge at 2.45 Å and 4 Tb at 3.11 Å"}, "lowest_mixture_of_other_formulas": [{"formula": "Tb3Cu4Ge4", "space_group": "Immm", "share_of_atoms": 0.733, "formation_energy_eV_per_atom": -0.703, "structure_is_from": "the Materials Project"}, {"formula": "Cu", "share_of_atoms": 0.133}, {"formula": "Ge", "share_of_atoms": 0.133}], "energy_above_that_mixture_meV_per_atom": -52}, "structure": {"cell": {"a": 4.04, "c": 10.219}, "sites": [["Tb", "2a", 0, 0, 0], ["Cu", "4d", 0, 0.5, 0.25], ["Ge", "4e", 0, 0, 0.3801]], "relaxed_in": "r²SCAN", "before_relaxation": {"source": "a calculated one from the Materials Project", "space_group": "I4/mmm", "cell": {"a": 4.032, "c": 10.251}, "sites": [["Tb", "2a", 0, 0, 0], ["Cu", "4d", 0, 0.5, 0.25], ["Ge", "4e", 0, 0, 0.3804]]}}, "measured": ["The measured magnetic order of its Tb atoms is antiferromagnetic, k = (1/2, 0, 1/2), by neutron diffraction, on a powder, at low temperature (quoted by Song et al., “Observation of Spin Reorientation in TbCu₂Ge₂ from Resonant and Nonresonant Magnetic X-ray Scattering”). The calculation holds the 4f electrons of Tb in the core, and so leaves out their moments.", "The measured Néel temperature is 12.3 K, by magnetic susceptibility, on a single crystal (Song et al., Physical Review B, 2001). The calculation holds the 4f electrons of Tb in the core, and so leaves out their moments.", "The measured direction of the moments is along [110], below 9.6 K, by magnetic x-ray scattering, on a single crystal (Song et al., Physical Review B, 2001). The calculation holds the 4f electrons of Tb in the core, and so leaves out their moments.", "A real order can be non-collinear, or repeat over a longer distance than any of the few arrangements that are calculated."], "notes_on_the_results": {"notes": ["The relaxed crystal is itself among the listed phases, one from the Materials Project, and the Materials Project or the COD lists a sample in its space group.", "No lower state came from starting with parallel spins."]}, "run_times": {"relaxation_and_ground_state": ["The learned potential PET-OMat, first guess at the structure, which DFT may not use (5 atoms): 12 s on 4 vCPUs (AMD EPYC).", "Our DFT code, r²SCAN single point, 5 runs (5 atoms): from 6 s (400 k-points, light settings) to 8 s (1,125 k-points) on 4 vCPUs (AMD EPYC), summing to 36 s.", "Our DFT code, r²SCAN relaxation (5 atoms, 512 k-points, 5 steps): 9 s on 4 vCPUs (AMD EPYC).", "Our DFT code, r²SCAN single point with band energies (5 atoms, 512 k-points, bands at 284 k-points): 13 s on 4 vCPUs (AMD EPYC).", "Together these used 4.7 vCPU-minutes."]}}